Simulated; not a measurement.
{"formula": "Zr5Sn2Si2", "space_group": "Cmce", "property": "orbital make-up of the electronic states", "method": {"name": "r²SCAN, with Löwdin's projections of the states", "program": "our DFT code", "known_error": "In our tests on 61 crystals, our DFT code and VASP agreed within 0.05 eV on a centre and 1 point on a share nine times in ten, but another choice of orbitals often changes a share by 10 to 60% of itself, and typically moves a centre by 0.1 eV, or by 0.3 for an early metal's d and 0.7 for a metal's p."}, "notes": ["Our DFT code projects the states on free atoms' orbitals, made orthogonal by Löwdin's method, and our own script averages over energy, so counts and shares are approximate.", "A shell's centre is the mean energy of the middle 80% of its filled states, over all its element's atoms, and its marks are the means around their 10% and 90% points. Its count includes its share of the bonds, so a formally empty shell has one too.", "Energies are from the Fermi level, and states are counted down to −17 eV. A shell may have gaps between its marks, so its centre is a mean and needn't be a level. Weight in a distant band can pull a mark far out, and the centre too.", "Densities of states are of both spins, and are converged to about 5%, except beside narrow peaks and in dips. Those at the Fermi level are averaged over about 0.1 eV, so beside a steep edge they take in its tail.", "The rest of the states lies in shells that aren't named, such as most elements' outer s, or in no orbital, as between the atoms. Most metals' empty p shells aren't projected on, so their neighbours' counts and shares take in part of that weight.", "These states are calculated without spin–orbit coupling, which would split Sn 5p."], "structure": {"cell": {"a": 14.348, "b": 7.302, "c": 7.202}, "sites": [["Zr", "4a", 0, 0, 0], ["Zr", "16g", 0.1228, 0.1708, 0.3277], ["Sn", "8d", 0.2137, 0, 0], ["Si", "8f", 0, 0.1227, 0.6227]], "relaxed_in": "r²SCAN", "starting_structure": "a calculated one from the Alexandria database"}, "values": {"filled_shells": {"Zr 4d": {"electrons_per_atom": 3.2, "centre_eV": -1.88, "lower_mark_eV": -5.5, "upper_mark_eV": -0.3}, "Sn 5s": {"electrons_per_atom": 1.4, "centre_eV": -7.68, "lower_mark_eV": -8.5, "upper_mark_eV": -5.1}, "Sn 5p": {"electrons_per_atom": 2.9, "centre_eV": -2.41, "lower_mark_eV": -4.5, "upper_mark_eV": -0.9}, "Si 3p": {"electrons_per_atom": 2.9, "centre_eV": -3.09, "lower_mark_eV": -5.4, "upper_mark_eV": -1.7}}, "states_at_the_fermi_level_per_eV_per_atom": 0.59, "mean_states_per_eV_per_atom_in_ranges_from_the_fermi_level": {"−1.5 to 0 eV": 0.73, "−0.3 to 0 eV": 0.66, "0 to 0.3 eV": 0.58, "0 to 1.5 eV": 0.56}, "shares_at_the_fermi_level_percent": {"Zr 4d": 81, "Sn 5p": 9, "Si 3p": 3, "Sn 5s": 1, "the rest": 6}, "states_at_the_fermi_level_per_eV_per_atom_of_its_element": {"Zr 4d": 0.86, "Sn 5s": 0.019, "Sn 5p": 0.23, "Si 3p": 0.087}}, "ground_state": {"method": "r²SCAN", "program": "our DFT code", "energy_above_hull_meV_per_atom": 64, "magnetic_order": "none"}, "notes_on_the_results": {"notes": ["Within 1.5 eV of the Fermi level the density of states, per eV and atom and averaged over about 0.1 eV, is highest (1.14) at −1.30 eV. It stays above half of that from −1.48 to −0.93 eV. Within 1.5 eV of the Fermi level it is lowest (0.41) at +0.75 eV."]}, "run_times": {"this_property": ["Our DFT code, r²SCAN single point with density of states (18 atoms, 180 k-points, 900-point k-mesh for the density of states): 66 s on 16 vCPUs (Intel Xeon)."]}}